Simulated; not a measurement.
{"formula": "AgBiTe2", "space_group": "R-3m", "property": "orbital make-up of the electronic states", "method": {"name": "r²SCAN+rVV10, with Löwdin's projections of the states", "program": "our DFT code", "known_error": "In our tests on 61 crystals, our DFT code and VASP agreed within 0.05 eV on a centre and 1 point on a share nine times in ten, but another choice of orbitals often changes a share by 10 to 60% of itself, and typically moves a centre by 0.1 eV, or by 0.3 for an early metal's d and 0.7 for a metal's p."}, "notes": ["Our DFT code projects the states on free atoms' orbitals, made orthogonal by Löwdin's method, and our own script averages over energy, so counts and shares are approximate.", "A shell's centre is the mean energy of the middle 80% of its filled states, over all its element's atoms, and its marks are the means around their 10% and 90% points. Its count includes its share of the bonds, so a formally empty shell has one too.", "Energies are from the Fermi level, and states are counted down to −12 eV, or −17 for Bi 6s, Bi 6p, Te 5s and Te 5p. A shell may have gaps between its marks, so its centre is a mean and needn't be a level. Weight in a distant band can pull a mark far out, and the centre too.", "Densities of states are of both spins, and are converged to about 5%, except beside narrow peaks and in dips. Those at the Fermi level are averaged over about 0.1 eV, so beside a steep edge they take in its tail.", "The rest of the states lies in shells that aren't named, such as most elements' outer s, or in no orbital, as between the atoms. Most metals' empty p shells aren't projected on, so their neighbours' counts and shares take in part of that weight.", "These states are calculated without spin–orbit coupling, which would split Bi 6p and Te 5p.", "The remaining notes are on the crystal's structure and ground state.", "r²SCAN+rVV10 puts Cu's and Ag's filled d levels too high, so such a compound's gap is typically 0.6 to 1.1 eV too narrow, and can close."], "caution": "The crystal's structure or ground state is in some doubt; see the notes after the results.", "values": {"filled_shells": {"Ag 4d": {"electrons_per_atom": 9.9, "centre_eV": -4.24, "lower_mark_eV": -4.9, "upper_mark_eV": -3.0}, "Bi 6s": {"electrons_per_atom": 2.0, "centre_eV": -11.07, "lower_mark_eV": -13.2, "upper_mark_eV": -5.1}, "Bi 6p": {"electrons_per_atom": 2.6, "centre_eV": null, "lower_mark_eV": null, "upper_mark_eV": -1.5}, "Te 5s": {"electrons_per_atom": 1.9, "centre_eV": -11.22, "lower_mark_eV": -12.7, "upper_mark_eV": -7.4}, "Te 5p": {"electrons_per_atom": 4.5, "centre_eV": -2.83, "lower_mark_eV": -5.3, "upper_mark_eV": -0.8}}, "states_at_the_fermi_level_per_eV_per_atom": 0.036, "mean_states_per_eV_per_atom_in_ranges_from_the_fermi_level": {"−1.5 to 0 eV": 0.53, "−0.3 to 0 eV": 0.15, "0 to 0.3 eV": 0.042, "0 to 1.5 eV": 0.31}, "shares_at_the_fermi_level_percent": {"Te 5p": 58, "Bi 6p": 16, "Ag 4d": 8, "Bi 6s": 6, "Te 5s": 2, "the rest": 11}, "states_at_the_fermi_level_per_eV_per_atom_of_its_element": {"Ag 4d": 0.012, "Bi 6s": 0.008, "Bi 6p": 0.023, "Te 5s": 0.001, "Te 5p": 0.041}}, "structure": {"cell": {"a": 4.382, "c": 20.951}, "sites": [["Ag", "3a", 0, 0, 0], ["Bi", "3b", 0, 0, 0.5], ["Te", "6c", 0, 0, 0.2559]], "relaxed_in": "r²SCAN+rVV10", "starting_structure": "a calculated one from the Materials Project"}, "ground_state": {"method": "r²SCAN+rVV10", "program": "our DFT code", "energy_above_hull_meV_per_atom": 13, "magnetic_order": "none"}, "notes_on_the_results": {"notes": ["Part of Bi 6p lies far down, among the s bands, which pull its lower mark down to −9.3 eV, and can pull its centre too, which comes out at −3.81 eV, so neither is given as a value.", "Within 1.5 eV of the Fermi level the density of states, per eV and atom and averaged over about 0.1 eV, is highest (0.75) at +1.30 eV. Within 1.5 eV of the Fermi level it is lowest (0.017) at +0.05 eV.", "The remaining notes are on the crystal's structure and ground state.", "Learned potentials relaxed some other structures of this formula and put them higher, and DFT didn't calculate them, so one may still be lower."]}, "run_times": {"this_property": ["Our DFT code, r²SCAN+rVV10 single point with density of states (4 atoms, 10×10×10 k-mesh, 18×18×18 k-mesh for the density of states): 16 s on 16 vCPUs (Intel Xeon)."]}}